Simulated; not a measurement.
{"formula": "RbNaRuO3", "space_group": "C2/c", "property": "spin–orbit splittings at the band edges", "method": {"name": "r²SCAN with spin–orbit coupling", "program": "dft", "known_error": "In our tests on 11 semiconductors with no atom heavier than tellurium, r²SCAN's split-off energies were typically 5% under the measured ones (in Carrier and Wei, arXiv:cond-mat/0403409), while its gaps are usually too narrow, and its spin splittings have had only one test against measurement (Sakano et al., arXiv:1205.3005)."}, "notes": ["The bands, and so the gap, were made self-consistent with spin–orbit coupling, with no atom moved.", "The crystal has an inversion, which with time reversal keeps every level twofold, so no band's spins are split.", "Coordinates of k are in the reciprocal axes of the conventional cell."], "values": {"r²SCAN_gap_without_the_coupling_eV": 0.84, "r²SCAN_gap_with_the_coupling_eV": 0.81, "valence_top_at": "zone-boundary point k = (0, 1, 0)", "conduction_bottom_at": "near k = (0.54, 0.04, 0)", "valence_spin_splitting_meV": 0, "valence_spin_splitting_coefficient_α_eV_Å": 0, "conduction_spin_splitting_meV": 0, "conduction_spin_splitting_coefficient_α_eV_Å": 0}, "structure": {"cell": {"a": 5.756, "b": 11.107, "c": 5.748, "beta": 100.85}, "sites": [["Rb", "4e", 0, 0.2325, 0.25], ["Na", "4e", 0, 0.9221, 0.25], ["Ru", "4e", 0, 0.5484, 0.25], ["O", "4e", 0, 0.7149, 0.25], ["O", "8f", 0.21, 0.4652, 0.4872]], "relaxed_in": "r²SCAN", "starting_structure": "a calculated one from the Alexandria database"}, "ground_state": {"method": "r²SCAN", "program": "dft", "energy_above_hull_meV_per_atom": 57, "magnetic_order": "none"}, "notes_on_the_results": {"notes": ["Without the coupling, neither edge is a threefold level that lies clear of the other bands, so no split-off energy is given.", "The remaining notes are on the crystal's structure and ground state.", "At its size, the gap in r²SCAN is typically 20 to 40% too narrow, by our tests, and can be under half the real one."]}, "run_times": {"this_property": ["r²SCAN+SOC single point with band energies (12 atoms, 90 k-points, with a search for the band edges over many further k-points): 16 s on 16 vCPUs (Intel Xeon)."]}}